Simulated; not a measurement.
{"formula": "Hf7ZrO16", "space_group": "P-1", "property": "point defect", "of": {"defect": "Hf on Zr's site"}, "method": {"name": "HSE06 supercell at one k-point, with the atoms held where r²SCAN left them after a search in PBEsol, and corrected for its size", "program": "VASP 6.6.1, with our DFT code for the band gap and the permittivities, and pydefect 0.10.1 for the correction", "known_error": "This sort of defect wasn't checked systematically, but donors' levels deeper than 0.1 eV were 0.3 eV from measured ones on average, and anion vacancies' 0.5 eV."}, "notes": ["Charges from +2 to −2 were calculated, in a supercell of 96 atoms whose images lie 10.2 Å apart. There, at one mean-value k-point, away from Γ, VASP relaxed 17 defect structures with PBEsol, and then, with r²SCAN, the best at each charge that the defect held. A relaxation stops, often at its first step in the second functional, once it is predicted to gain under 4 meV more in the first or 8 meV in the second, and that gain is counted. One that runs out of steps may have up to 50 meV left. The size correction (after Kumagai and Oba) uses a static permittivity of 15 to 20 by axis.", "Where Hf has a partly filled d or f shell, its levels are less sure, since its structures and spins come from semilocal functionals, and a hybrid too can misplace such a shell.", "An electron that might trap itself beside it wasn't sought. This Hf has no valence electron left to give once the defect's charge is 0, so at +2 the further holes are on the host's atoms. Only the nearest neighbours are listed, so longer bonds may be left out.", "The remaining notes are on the crystal's structure and ground state.", "The gap in r²SCAN is typically 20 to 30% too narrow, by our tests."], "caution": "Some of these results are doubtful; see the notes after them.", "values": {"host_band_gap_eV": 5.58, "stable_charges": null, "transition_levels": [{"charges": "+2/0", "above_valence_band_eV": null, "below_conduction_band_eV": null}]}, "structure": {"cell": {"a": 8.501, "b": 8.502, "c": 9.49, "alpha": 110.88, "beta": 108.04, "gamma": 104.81}, "sites": [["Hf", "2i", 0.1248, 0.1172, 0.284], ["Hf", "2i", 0.1249, 0.6171, 0.784], ["Hf", "2i", 0.1667, 0.4087, 0.0337], ["Hf", "2i", 0.166, 0.9085, 0.5341], ["Hf", "2i", 0.3331, 0.091, 0.9659], ["Hf", "2i", 0.3327, 0.59, 0.4655], ["Hf", "2i", 0.375, 0.3833, 0.7161], ["Zr", "2i", 0.3758, 0.8832, 0.2169], ["O", "2i", 0.0886, 0.1317, 0.887], ["O", "2i", 0.0887, 0.6315, 0.387], ["O", "2i", 0.1094, 0.6458, 0.0139], ["O", "2i", 0.1103, 0.1475, 0.5154], ["O", "2i", 0.1317, 0.345, 0.2349], ["O", "2i", 0.1318, 0.8452, 0.7348], ["O", "2i", 0.2442, 0.9525, 0.3635], ["O", "2i", 0.2447, 0.4518, 0.8629], ["O", "2i", 0.2551, 0.0494, 0.1371], ["O", "2i", 0.2552, 0.5479, 0.637], ["O", "2i", 0.3667, 0.1546, 0.7648], ["O", "2i", 0.3678, 0.6529, 0.2649], ["O", "2i", 0.3896, 0.3528, 0.4847], ["O", "2i", 0.3895, 0.8528, 0.9837], ["O", "2i", 0.4098, 0.8668, 0.612], ["O", "2i", 0.4113, 0.368, 0.1122]], "relaxed_in": "r²SCAN", "starting_structure": "an ordered model of a disordered alloy, made by putting other elements into a structure from the Materials Project or the Crystallography Open Database and relaxing it with the learned potential PET-OMat"}, "ground_state": {"method": "r²SCAN", "program": "our DFT code", "energy_above_hull_meV_per_atom": 0, "magnetic_order": "none"}, "notes_on_the_results": {"notes": ["VASP then ran HSE06 on three of the defect's structures and on the perfect cell, with the atoms held. Those are the states that were stable in r²SCAN or might become so, with any other spin that lay lowest in PBEsol but that neither of the two could hold, and the hybrid hasn't tested any other charge. The valence-band top is the perfect cell's highest level, moved by r²SCAN's step from its k-point to the true top, and the gap of 5.6 eV is HSE06's by our DFT code. These values leave out spin–orbit coupling, which hardly changes the ground state's gap.", "The study in r²SCAN has these doubts. A hole traps itself beside it by 0.39 eV, and in the perfect crystal by 0.40 eV, so the defect hardly binds it, and the energy and levels at a charge of +1 aren't counted. Whether a charge more positive than 0 is stable isn't known, since that turns on an energy that this method can't give. The hybrid ran only on its structures, so a level beside a charge of +1 isn't settled here either.", "As the Fermi level rises through the gap, the defect's charge seems to go from +2 to 0. (+2/0) isn't settled, and came out 0.45 eV above the valence-band top and 5.13 eV below the conduction-band bottom. It takes more than one electron at once (negative U), and there the charge +1 lies 0.34 eV higher. No negative state was found to be stable in the gap.", "Counting from the valence-band top, the study from r²SCAN's energies, in the same gap, has (+2/+1) at 0.28 eV; (+1/0) at 0.39 eV. That study's energy at a charge of +1 isn't plain r²SCAN's, whose self-interaction tends to spread a carrier. The trapped hole's energy is taken from its orbital, as calculated in the same structure without that carrier. Not all of that study's levels are settled.", "At a charge of 0, it has 7 O at 2.04 to 2.25 Å, where Zr had 7 O at 2.05 to 2.26 Å. At a charge of +2, it has 7 O at 2.04 to 2.29 Å, where Zr had 7 O at 2.05 to 2.26 Å, and one O atom has moved 0.9 Å off its site, and two O have formed a bond of 1.52 Å.", "At a charge of +2, HSE06 leaves a force of 1.2 eV/Å, net of any in the perfect cell, on an atom, so that state might gain up to some tenths of an eV by relaxing. With self-interaction taken out, the study in r²SCAN traps a hole 0.39 eV from the valence-band top, at a charge of +1. Methods can differ by half an eV or more on such a carrier, even on one structure.", "HSE06 often makes so wide a gap too narrow, by a few tenths of an eV or, in the widest, by over 2 eV, so levels may lie further from one edge or both than is given, and one just inside the true gap may be missed."]}, "run_times": {"this_property": ["Our DFT code, r²SCAN single point (48 atoms, 3×3×3 k-mesh): 46 s on 4 vCPUs (Intel Xeon 6975P-C).", "Our DFT code, HSE06 single point with band energies (48 atoms, 12 k-points, bands at 3 k-points): 4.9 min on 32 vCPUs (AMD EPYC).", "Our DFT code, r²SCAN single point with band energies (48 atoms, 36 k-points, bands at 4 k-points): 65 s on 4 vCPUs (Intel Xeon 6975P-C).", "Our DFT code, r²SCAN DFPT Γ-point phonons, permittivity and Born charges with their ground state (48 atoms, 3×3×3 k-mesh, further k-points of its own for the field's response): 13 s on one H100 GPU.", "pydefect, finite-size charge corrections, 23 runs: 2 to 5 s each on 4 vCPUs, summing to 60 s.", "Its runs, timed or not, include those on the perfect crystal, and the semilocal search for the defect's structures."]}}